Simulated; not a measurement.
{"formula": "Ni5Rh2Pd2", "space_group": "P-1", "property": "orbital make-up of the electronic states", "method": {"name": "r²SCAN, with Löwdin's projections of the states", "program": "our DFT code", "known_error": "In our tests on 61 crystals, our DFT code and VASP agreed within 0.05 eV on a centre and 1 point on a share nine times in ten, but another choice of orbitals often changes a share by 10 to 60% of itself, and typically moves a centre by 0.1 eV, or by 0.3 for an early metal's d and 0.7 for a metal's p."}, "notes": ["Our DFT code projects the states on free atoms' orbitals, made orthogonal by Löwdin's method, and our own script averages over energy, so counts and shares are approximate.", "A shell's centre is the mean energy of the middle 80% of its filled states, over all its element's atoms, and its marks are the means around their 10% and 90% points. Its count includes its share of the bonds, so a formally empty shell has one too.", "Energies are from the Fermi level, and states are counted down to −12 eV. A shell may have gaps between its marks, so its centre is a mean and needn't be a level. Weight in a distant band can pull a mark far out, and the centre too.", "Densities of states are of both spins, and are converged to about 5%, except beside narrow peaks and in dips. Those at the Fermi level are averaged over about 0.1 eV, so beside a steep edge they take in its tail.", "The rest of the states lies in shells that aren't named, such as most elements' outer s, or in no orbital, as between the atoms. Most metals' empty p shells aren't projected on, so their neighbours' counts and shares take in part of that weight.", "The remaining notes are on the crystal's structure and ground state.", "r²SCAN can give a metal moments that are too large, or that the real one lacks, and can choose the wrong order."], "caution": "The crystal's structure or ground state is in some doubt; see the notes after the results.", "values": {"filled_shells": {"Ni 3d": {"electrons_per_atom": 8.7, "centre_eV": -2.15, "lower_mark_eV": -4.2, "upper_mark_eV": -0.7}, "Rh 4d": {"electrons_per_atom": 8.3, "centre_eV": -3.02, "lower_mark_eV": -5.3, "upper_mark_eV": -0.6}, "Pd 4d": {"electrons_per_atom": 9.3, "centre_eV": -3.43, "lower_mark_eV": -5.3, "upper_mark_eV": -1.0}}, "states_at_the_fermi_level_per_eV_per_atom": 1.02, "mean_states_per_eV_per_atom_in_ranges_from_the_fermi_level": {"−1.5 to 0 eV": 1.69, "−0.3 to 0 eV": 0.99, "0 to 0.3 eV": 1.08, "0 to 1.5 eV": 0.71}, "shares_at_the_fermi_level_percent": {"Ni 3d": 60, "Rh 4d": 19, "Pd 4d": 13, "the rest": 8}, "states_at_the_fermi_level_per_eV_per_atom_of_its_element": {"Ni 3d": 1.1, "Rh 4d": 0.87, "Pd 4d": 0.58}}, "structure": {"cell": {"a": 4.484, "b": 4.502, "c": 5.854, "alpha": 75.14, "beta": 82.39, "gamma": 80.2}, "sites": [["Ni", "1a", 0, 0, 0], ["Ni", "2i", 0.1112, 0.557, 0.7867], ["Ni", "2i", 0.3364, 0.6624, 0.3304], ["Rh", "2i", 0.4374, 0.2272, 0.1043], ["Pd", "2i", 0.2146, 0.1256, 0.5613]], "relaxed_in": "r²SCAN", "starting_structure": "a calculated one from the Alexandria database"}, "ground_state": {"method": "r²SCAN", "program": "our DFT code", "energy_above_hull_meV_per_atom": 43, "magnetic_order": "ferromagnetic"}, "notes_on_the_results": {"notes": ["Within 1.5 eV of the Fermi level the density of states, per eV and atom and averaged over about 0.1 eV, is highest (2.44) at the lower end of that range. Within 1.5 eV of the Fermi level it is lowest (0.29) at the upper end of that range.", "The remaining notes are on the crystal's structure and ground state.", "The ground state leaves out spin–orbit coupling, which is strong on Rh, and can change or remove the moments, and with them the order and any gap."]}, "run_times": {"this_property": ["Our DFT code, r²SCAN single point with density of states (9 atoms, 448 k-points, 2,700-point k-mesh for the density of states, spin-polarised): 3.5 min on 16 vCPUs (AMD EPYC)."]}}